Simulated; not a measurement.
{"formula": "Cu3VO6", "space_group": "Cmc2_1", "property": "infrared spectrum", "method": {"name": "r²SCAN, from the harmonic vibrations at Γ and the Born charges, with those charges from Berry phases, and with the electronic permittivity in HSE06", "program": "dft", "known_error": "In our tests of r²SCAN on 200 measured infrared and Raman lines of 41 crystals, half of the frequencies were within 1.6% and nine in ten within 7%, soft ones worst, but no intensity was compared with a measurement; none of those tests was on a magnet."}, "notes": ["In our tests HSE06's electronic permittivity was 5% below the measured one in MnO, and 7 to 25% below PBEsol+U's in four oxides.", "By symmetry, the optical modes are 13A2, seen in Raman spectra alone; and 16A1 + 12B1 + 16B2, seen in both Raman and infrared spectra.", "Only a few kinds of bond are examined in naming a mode's motion, so it may also stretch others.", "The lines are at their harmonic, transverse frequencies. Stability away from Γ wasn't calculated. Intensities are areas, averaged over directions and for a mole of the formula as it's written. A relative one has the largest as 100, and is null where symmetry forbids the line. Brackets give the direction of the field that is absorbed. Only the main shares of the kinetic energy are given.", "The remaining notes are on the crystal's structure and ground state.", "r²SCAN can choose the wrong magnetic order, or give one to a crystal that really has none."], "caution": "The crystal's structure or ground state is in some doubt; see the notes after the results.", "structure": {"cell": {"a": 7.934, "b": 11.853, "c": 5.303}, "sites": [["Cu", "4a", 0, 0.0074, 0], ["Cu", "8b", 0.181, 0.3916, 0.13], ["V", "4a", 0, 0.3018, 0.5988], ["O", "4a", 0, 0.3374, 0.9235], ["O", "4a", 0, 0.4192, 0.3877], ["O", "8b", 0.1581, 0.0036, 0.7493], ["O", "8b", 0.1693, 0.2247, 0.5321]], "relaxed_in": "r²SCAN", "starting_structure": "a calculated one from the Alexandria database"}, "values": {"infrared_active_lines": 44, "strongest_line_cm-1": 651, "its_intensity_km_per_mol": 2011, "total_intensity_km_per_mol": 6896, "highest_polar_longitudinal_frequency_cm-1": 985, "lines": [{"frequency_cm-1": 52, "symmetry": "A2", "relative_intensity": null, "raman_active": true, "kinetic_energy": "O 70%, Cu 28%"}, {"frequency_cm-1": 60, "symmetry": "B2 (∥ b)", "relative_intensity": 2, "raman_active": true, "kinetic_energy": "Cu 70%, O 16%"}, {"frequency_cm-1": 62, "symmetry": "A2", "relative_intensity": null, "raman_active": true, "kinetic_energy": "Cu 80%, O 19%"}, {"frequency_cm-1": 68, "symmetry": "A1 (∥ c)", "relative_intensity": 0, "raman_active": true, "kinetic_energy": "Cu 50%, O 41%"}, {"frequency_cm-1": 74, "symmetry": "A1 (∥ c)", "relative_intensity": 2, "raman_active": true, "kinetic_energy": "Cu 82%, O 17%"}, {"frequency_cm-1": 79, "symmetry": "B1 (∥ a)", "relative_intensity": 0, "raman_active": true, "kinetic_energy": "Cu 90%"}, {"frequency_cm-1": 104, "symmetry": "B1 (∥ a)", "relative_intensity": 0, "raman_active": true, "kinetic_energy": "O 71%, Cu 23%"}, {"frequency_cm-1": 133, "symmetry": "B2 (∥ b)", "relative_intensity": 0, "raman_active": true, "kinetic_energy": "Cu 73%, O 18%"}, {"frequency_cm-1": 141, "symmetry": "B1 (∥ a)", "relative_intensity": 0, "raman_active": true, "kinetic_energy": "Cu 70%, O 26%"}, {"frequency_cm-1": 150, "symmetry": "A2", "relative_intensity": null, "raman_active": true, "kinetic_energy": "Cu 73%, O 22%"}, {"frequency_cm-1": 154, "symmetry": "A1 (∥ c)", "relative_intensity": 1, "raman_active": true, "kinetic_energy": "O 40%, V 37%, Cu 24%"}, {"frequency_cm-1": 173, "symmetry": "A1 (∥ c)", "relative_intensity": 0, "raman_active": true, "kinetic_energy": "Cu 76%, O 18%"}, {"frequency_cm-1": 183, "symmetry": "A2", "relative_intensity": null, "raman_active": true, "kinetic_energy": "O 47%, Cu 31%, V 22%"}, {"frequency_cm-1": 188, "symmetry": "B2 (∥ b)", "relative_intensity": 4, "raman_active": true, "kinetic_energy": "O 45%, V 30%, Cu 25%"}, {"frequency_cm-1": 188, "symmetry": "B1 (∥ a)", "relative_intensity": 0, "raman_active": true, "kinetic_energy": "O 67%, Cu 23%"}, {"frequency_cm-1": 193, "symmetry": "A2", "relative_intensity": null, "raman_active": true, "kinetic_energy": "O 50%, Cu 35%, V 15%"}, {"frequency_cm-1": 208, "symmetry": "A1 (∥ c)", "relative_intensity": 4, "raman_active": true, "kinetic_energy": "O 58%, Cu 36%"}, {"frequency_cm-1": 211, "symmetry": "B2 (∥ b)", "relative_intensity": 0, "raman_active": true, "kinetic_energy": "O 61%, Cu 31%"}, {"frequency_cm-1": 246, "symmetry": "B2 (∥ b)", "relative_intensity": 0, "raman_active": true, "kinetic_energy": "O 45%, Cu 41%"}, {"frequency_cm-1": 250, "symmetry": "A1 (∥ c)", "relative_intensity": 0, "raman_active": true, "kinetic_energy": "O 55%, Cu 44%"}, {"frequency_cm-1": 255, "symmetry": "B1 (∥ a)", "relative_intensity": 4, "raman_active": true, "kinetic_energy": "Cu 44%, O 44%"}, {"frequency_cm-1": 264, "symmetry": "A2", "relative_intensity": null, "raman_active": true, "kinetic_energy": "Cu 73%, O 27%"}, {"frequency_cm-1": 275, "symmetry": "A1 (∥ c)", "relative_intensity": 2, "raman_active": true, "kinetic_energy": "O 40%, Cu 37%, V 23%"}, {"frequency_cm-1": 296, "symmetry": "B2 (∥ b)", "relative_intensity": 0, "raman_active": true, "kinetic_energy": "O 49%, Cu 47%"}, {"frequency_cm-1": 301, "symmetry": "A1 (∥ c)", "relative_intensity": 0, "raman_active": true, "kinetic_energy": "O 82%, Cu 18%"}, {"frequency_cm-1": 302, "symmetry": "A2", "relative_intensity": null, "raman_active": true, "kinetic_energy": "O 88%"}, {"frequency_cm-1": 313, "symmetry": "A2", "relative_intensity": null, "raman_active": true, "kinetic_energy": "O 67%, Cu 32%"}, {"frequency_cm-1": 330, "symmetry": "B2 (∥ b)", "relative_intensity": 0, "raman_active": true, "kinetic_energy": "O 70%, Cu 21%"}, {"frequency_cm-1": 331, "symmetry": "B1 (∥ a)", "relative_intensity": 11, "raman_active": true, "kinetic_energy": "O 58%, Cu 33%"}, {"frequency_cm-1": 356, "symmetry": "A1 (∥ c)", "relative_intensity": 0, "raman_active": true, "kinetic_energy": "O 86%"}, {"frequency_cm-1": 360, "symmetry": "B2 (∥ b)", "relative_intensity": 0, "raman_active": true, "kinetic_energy": "O 50%, Cu 49%"}, {"frequency_cm-1": 377, "symmetry": "A1 (∥ c)", "relative_intensity": 0, "raman_active": true, "kinetic_energy": "O 68%, Cu 23%"}, {"frequency_cm-1": 379, "symmetry": "B2 (∥ b)", "relative_intensity": 0, "raman_active": true, "kinetic_energy": "O 71%, Cu 23%"}, {"frequency_cm-1": 380, "symmetry": "B1 (∥ a)", "relative_intensity": 0, "raman_active": true, "kinetic_energy": "O 82%, Cu 17%"}, {"frequency_cm-1": 416, "symmetry": "A2", "relative_intensity": null, "raman_active": true, "kinetic_energy": "O 70%"}, {"frequency_cm-1": 420, "symmetry": "A1 (∥ c)", "relative_intensity": 6, "raman_active": true, "kinetic_energy": "O 67%, V 20%"}, {"frequency_cm-1": 425, "symmetry": "B1 (∥ a)", "relative_intensity": 4, "raman_active": true, "kinetic_energy": "O 87%"}, {"frequency_cm-1": 431, "symmetry": "B2 (∥ b)", "relative_intensity": 1, "raman_active": true, "kinetic_energy": "O 76%"}, {"frequency_cm-1": 447, "symmetry": "B2 (∥ b)", "relative_intensity": 1, "raman_active": true, "kinetic_energy": "O 61%, Cu 23%, V 16%"}, {"frequency_cm-1": 482, "symmetry": "A2", "relative_intensity": null, "raman_active": true, "kinetic_energy": "O 93%"}, {"frequency_cm-1": 502, "symmetry": "B1 (∥ a)", "relative_intensity": 9, "raman_active": true, "kinetic_energy": "O 95%"}, {"frequency_cm-1": 514, "symmetry": "B1 (∥ a)", "relative_intensity": 13, "raman_active": true, "kinetic_energy": "O 85%"}, {"frequency_cm-1": 540, "symmetry": "A2", "relative_intensity": null, "raman_active": true, "kinetic_energy": "O 91%"}, {"frequency_cm-1": 593, "symmetry": "B2 (∥ b)", "relative_intensity": 1, "raman_active": true, "kinetic_energy": "O 92%"}, {"frequency_cm-1": 594, "symmetry": "A1 (∥ c)", "relative_intensity": 29, "raman_active": true, "kinetic_energy": "O 85%"}, {"frequency_cm-1": 638, "symmetry": "A2", "relative_intensity": null, "raman_active": true, "kinetic_energy": "O 85%, Cu 15%"}, {"frequency_cm-1": 645, "symmetry": "A1 (∥ c)", "relative_intensity": 0, "raman_active": true, "kinetic_energy": "O 75%"}, {"frequency_cm-1": 645, "symmetry": "B2 (∥ b)", "relative_intensity": 17, "raman_active": true, "kinetic_energy": "O 67%, V 30%", "motion": "stretches V–O"}, {"frequency_cm-1": 651, "symmetry": "A1 (∥ c)", "relative_intensity": 100, "raman_active": true, "kinetic_energy": "O 71%, V 25%", "motion": "stretches V–O"}, {"frequency_cm-1": 668, "symmetry": "B2 (∥ b)", "relative_intensity": 0, "raman_active": true, "kinetic_energy": "O 80%"}, {"frequency_cm-1": 677, "symmetry": "B1 (∥ a)", "relative_intensity": 5, "raman_active": true, "kinetic_energy": "O 75%, Cu 25%"}, {"frequency_cm-1": 736, "symmetry": "A1 (∥ c)", "relative_intensity": 15, "raman_active": true, "kinetic_energy": "O 81%, V 19%", "motion": "stretches V–O"}, {"frequency_cm-1": 749, "symmetry": "B2 (∥ b)", "relative_intensity": 24, "raman_active": true, "kinetic_energy": "O 85%", "motion": "stretches V–O"}, {"frequency_cm-1": 887, "symmetry": "B1 (∥ a)", "relative_intensity": 49, "raman_active": true, "kinetic_energy": "O 72%, V 28%", "motion": "stretches V–O"}, {"frequency_cm-1": 916, "symmetry": "A2", "relative_intensity": null, "raman_active": true, "kinetic_energy": "O 72%, V 28%", "motion": "stretches V–O"}, {"frequency_cm-1": 925, "symmetry": "A1 (∥ c)", "relative_intensity": 0, "raman_active": true, "kinetic_energy": "O 89%", "motion": "stretches V–O"}, {"frequency_cm-1": 940, "symmetry": "B2 (∥ b)", "relative_intensity": 30, "raman_active": true, "kinetic_energy": "O 87%", "motion": "stretches V–O"}]}, "ground_state": {"method": "r²SCAN", "program": "dft", "energy_above_hull_meV_per_atom": 64, "magnetic_order": "antiferromagnetic"}, "notes_on_the_results": {"notes": ["The Born charges, as means over directions and each element's atoms, are 2.16 for Cu, 4.10 for V and −1.76 for O. A line's dipole needn't follow from the mean Born charges, since their principal values run from 0.40 to 4.25 for Cu, from 3.37 to 5.08 for V and from −4.35 to −0.44 for O.", "The remaining notes are on the crystal's structure and ground state.", "Without a U, the gap in r²SCAN of a compound with moments on an open d shell can be several times too narrow."]}, "run_times": {"this_property": ["r²SCAN finite-difference Γ-point phonons with their ground state (40 atoms, 48 k-points, spin-polarised): 40 min on 16 vCPUs (Intel Xeon 6975P-C).", "r²SCAN single point with Berry-phase polarisation, 9 runs (40 atoms, 140 k-points, spin-polarised): 4.2 to 13 min each on 4 vCPUs (Intel Xeon), summing to 70 min.", "r²SCAN single point with Berry-phase polarisation, 10 runs (40 atoms, 140 k-points, spin-polarised): 8 to 9 s each on one H100 GPU, summing to 83 s.", "r²SCAN single point with Berry-phase polarisation, 16 runs (40 atoms, 140 k-points, spin-polarised): 87 s to 5.6 min each on 16 vCPUs, summing to 44 min.", "HSE06 single point (40 atoms, 16 k-points, spin-polarised): 2.7 min on 16 vCPUs (Intel Xeon).", "HSE06 DFPT permittivity and Born charges with their ground state (40 atoms, 16 k-points, further k-points of its own for the field's response, spin-polarised): 15 min on 32 vCPUs (AMD EPYC).", "Together these used 36 vCPU-hours and 83 s of an H100."]}}